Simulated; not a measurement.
{"formula": "Li6NiH8", "space_group": "Fm-3m", "property": "relaxed structure and formation energy", "method": {"name": "r²SCAN", "program": "dft", "known_error": "On compounds other than oxides and halides in our tests, it missed measured formation enthalpies by 0.06 eV per atom and volumes by 1.6% on average. Its competing phases and elements may have used any of our builds. Put on one zero, their energies agreed within 0.13 meV per atom in nine of ten, but about one magnetic run in fifty ended in another state."}, "notes": ["A learned potential took the relaxation's first steps, and DFT finished it. No distortion of lower symmetry was looked for, except any that an order of spins or orbitals brings, so the crystal may be unstable against one.", "The hull is built from a list of measured and predicted phases of these elements, in the same method. Most of those were relaxed by a learned potential and then loosely by DFT, which in a few left the potential's cell as it was.", "In our tests the cohesive energies of 22 transition metals missed by 0.4 eV per atom on average, and a compound carries its elements' errors in proportion.", "The formation energy leaves out zero-point energy, which matters with so much hydrogen.", "A label such as H1 counts that element's sites, in the structure's order.", "The formation energy is relative to bcc Li, ferromagnetic fcc Ni and H₂ molecules.", "Our list of phases has no other structure of this formula, so none was compared.", "Its gap is called direct or indirect in the zone of the magnetic cell, which is twice as large as the crystal's primitive cell and folds its bands.", "r²SCAN can choose the wrong magnetic order, or give one to a crystal that really has none."], "caution": "Some of these results are doubtful; see the notes after them.", "values": {"formation_energy_eV_per_atom": -0.388, "energy_above_hull_meV_per_atom": 22, "cohesive_energy_eV_per_atom": 2.57, "band_gap_eV": 0.32, "gap_is_direct": false, "least_direct_gap_eV": 0.57, "density_g_per_cm3": 1.48, "volume_Å3_per_atom": 8.12, "magnetic_order": "antiferromagnetic", "kind_of_order_is_decided_in_this_method": true, "net_moment_μB_per_formula_unit": 0.0, "dimensions_of_bonding": 3, "is_polar": false, "nearest_neighbours_Å": {"Ni–H": 1.69, "Li–H": 1.97}, "neighbours": {"Li": "6 H (2 at 1.97 and 4 at 1.99 Å) [LiH₆ octahedron, angles 74 to 106°]", "Ni": "6 H at 1.69 Å [NiH₆ octahedron]", "H1": "6 Li at 1.97 Å", "H2": "1 Ni at 1.69 Å and 4 Li at 1.99 Å"}, "shortest_distances_of_other_pairs_Å": {"Li–Li": 2.78, "Li–Ni": 2.78}, "lowest_mixture_of_other_formulas": [{"formula": "LiH", "space_group": "Fm-3m", "share_of_atoms": 0.533, "formation_energy_eV_per_atom": -0.468, "structure_is_from": "the Materials Project"}, {"formula": "Li2NiH4", "space_group": "I4/mmm", "share_of_atoms": 0.467, "formation_energy_eV_per_atom": -0.343, "structure_is_from": "Alexandria"}], "energy_above_that_mixture_meV_per_atom": 22}, "structure": {"cell": {"a": 7.868}, "sites": [["Li", "24d", 0, 0.25, 0.25], ["Ni", "4a", 0, 0, 0], ["H", "8c", 0.25, 0.25, 0.25], ["H", "24e", 0.2149, 0, 0]], "relaxed_in": "r²SCAN", "before_relaxation": {"source": "a calculated one, made by putting other elements into a structure from the Materials Project or the Crystallography Open Database and relaxing it with the learned potential PET-OMat", "space_group": "Fm-3m", "cell": {"a": 7.844}, "sites": [["Li", "24d", 0, 0.25, 0.25], ["Ni", "4a", 0, 0, 0], ["H", "8c", 0.25, 0.25, 0.25], ["H", "24e", 0.211, 0, 0]]}}, "notes_on_the_results": {"notes": ["Through its 6 H, Li shares edges with 8 Li and 2 Ni, and corners with 6 Li (Li–H–Li 164 to 180°). Through its 6 H, Ni shares edges with 12 Li.", "In its magnetic order, a distortion strains the crystal by up to 0.7%, which is averaged out in the structure that is given.", "Without a U, the gap in r²SCAN of a compound with moments on an open d shell can be several times too narrow."]}, "run_times": {"relaxation_and_ground_state": ["The learned potential PET-OMat, first guess at the structure, which DFT may not use (15 atoms): 7 s on 4 vCPUs (AMD EPYC).", "r²SCAN single point, 6 runs (15 atoms): from 5 s (5×5×5 k-mesh, spin-polarised) to 9 s (8×8×8 k-mesh, spin-polarised, light settings) on 4 vCPUs, summing to 44 s.", "r²SCAN single point, 5 runs (30 atoms, spin-polarised): from 6 s (150 k-points) to 9 s (216 k-points, light settings) on 16 vCPUs (Intel Xeon), summing to 38 s.", "r²SCAN relaxation, 2 runs (spin-polarised): 9 s (15 atoms, 7×7×7 k-mesh, 7 steps) and 16 s (30 atoms, 72 k-points, 5 steps) on 16 vCPUs (Intel Xeon).", "r²SCAN single point with band energies, 3 runs (30 atoms, 150 k-points, spin-polarised): from 8 s (bands at 6 k-points) to 27 s (bands at 78 k-points) on 16 vCPUs (Intel Xeon), summing to 46 s.", "Together these used 32 vCPU-minutes."]}}